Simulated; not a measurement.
{"formula": "Ba5Al5Sn", "space_group": "P-6m2", "property": "surface energy and work function", "of": {"face": "(1 0 -1 1)", "terminations": ["BaAl, with 2 Ba at 0.67 Å beneath it as cut", "BaAl, with Ba at 0.96 Å beneath it as cut"]}, "method": {"name": "r²SCAN on a slab", "program": "dft", "known_error": "In our r²SCAN tests, work functions were 0.2 eV too low on average and up to 0.7 (37 faces of 16 crystals), and five elements' mean surface energies within 21% of measurement; compounds' are untested."}, "notes": ["The surface stress is rough: in our test on one face of a metal, it went from 0.8 to 1.9 N/m with the mesh and the thickness.", "The cut breaks 15.9 Ba–Al (3.50 to 3.77 Å), 10.6 Ba–Ba (3.78 to 4.52 Å), 5.3 Al–Al (2.71 to 3.24 Å) and 5.3 Ba–Sn (3.50 to 4.16 Å) bonds per nm², for the two new faces together.", "The slab's two sides differ, so its energy and stress are their means, and any pair of numbers is in the order of the terminations.", "The slab is bare and stoichiometric. A learned potential (PET-OMat) chose its cut and starting positions, from which r²SCAN relaxed it, with its middle held. A reconstruction may have been missed, and no other thickness was tried.", "The values leave out spin–orbit coupling."], "values": {"mean_surface_energy_J_per_m2": 0.64, "work_function_eV": [2.15, 2.45], "mean_tensile_surface_stress_averaged_over_directions_N_per_m": 0.3, "outer_atoms_move_out_from_slab_middle_A": [{"Al": -0.54, "Ba": 0.04}, {"Ba": -0.04, "Al": -0.27}]}, "structure": {"cell": {"a": 6.062, "c": 11.252}, "sites": [["Ba", "1a", 0, 0, 0], ["Ba", "2h", "1/3", "2/3", 0.3277], ["Ba", "2i", "2/3", "1/3", 0.2006], ["Al", "2g", 0, 0, 0.3256], ["Al", "3k", 0.8221, 0.1779, 0.5], ["Sn", "1c", "1/3", "2/3", 0]], "relaxed_in": "r²SCAN", "starting_structure": "a calculated one from the Materials Project", "slab": {"atoms": 33, "thickness_A": 14.3, "surface_cell": {"a": 6.06, "b": 12.78, "gamma": 76.3}}}, "ground_state": {"method": "r²SCAN", "program": "dft", "energy_above_hull_meV_per_atom": 0, "magnetic_order": "none"}, "notes_on_the_results": {"notes": ["Relaxing forms new Al–Al bonds of 2.98 Å in place of severed ones.", "Another cut of this face gives 0.66 J/m², as the mean of its two sides."]}, "run_times": {"this_property": ["The learned potential PET-OMat, first guess at the structure, which DFT may not use (11 atoms): 12 s on 4 vCPUs (AMD EPYC).", "The learned potential PET-OMat, screening and relaxations of candidate slabs, 3 runs (at most 112 atoms): from 68 s (1 face) to 5.0 min (12 faces) on 16 vCPUs (AMD EPYC), summing to 7.3 min.", "r²SCAN relaxation in a fixed cell, 6 runs (cell with vacuum): from 12 s (11 atoms, 36 k-points, 5 steps) to 89 s (33 atoms, 18 k-points, 5 steps) on 16 vCPUs (AMD EPYC), summing to 5.4 min.", "r²SCAN single point, 2 runs (11 atoms): 26 s (81 k-points, cell with vacuum) and 33 s (486 k-points) on 4 vCPUs (AMD EPYC).", "r²SCAN single point, 8 runs: from 18 s (22 atoms, 45 k-points, cell with vacuum) to 1.9 min (33 atoms, 45 k-points, cell with vacuum) on 16 vCPUs (AMD EPYC), summing to 7.4 min.", "Together these used 5.4 vCPU-hours.", "These runs were for 6 cuts of its faces together."]}}